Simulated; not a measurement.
{"formula": "NaCm(CO3)2", "space_group": "Pmc2_1", "property": "band gap", "method": {"name": "HSE06, without phonons or spin–orbit coupling, but for the values that name the coupling", "program": "dft", "known_error": "We have no test on such magnets, and in our tests on four magnetic dioxides of actinides HSE06 missed the measured gap by 0.3 eV on average."}, "notes": ["Whether the gap is direct is judged in the zone of the magnetic cell, which is twice as large as the crystal's primitive cell and folds its bands.", "That is with the moments along c, and is only an estimate, since a magnet's band edges may be other states in the two methods.", "The remaining notes are on the crystal's structure and ground state.", "Nearly all the compounds of Cm from which the hull is built are copies of like elements' compounds, so a missing competing phase is likelier than usual.", "r²SCAN can choose the wrong magnetic order, or give one to a crystal that really has none."], "caution": "The crystal's structure or ground state is in some doubt; see the notes after the results.", "structure": {"cell": {"a": 5.115, "b": 6.348, "c": 7.035}, "sites": [["Na", "2a", 0, 0.0219, 0], ["Cm", "2b", 0.5, 0.3657, 0.2989], ["C", "2a", 0, 0.4678, 0.9701], ["C", "2b", 0.5, 0.0854, 0.7153], ["O", "2a", 0, 0.3544, 0.3846], ["O", "2b", 0.5, 0.2699, 0.6367], ["O", "4c", 0.2207, 0.3787, 0.0065], ["O", "4c", 0.2869, 0.0112, 0.2525]], "relaxed_in": "r²SCAN", "starting_structure": "a guess, made by putting other elements into another crystal's structure, with its cell estimated from like compounds, by learned potentials and a fit to DFT's volumes"}, "values": {"band_gap_eV": 6.27, "gap_type": "indirect", "least_direct_gap_eV": 6.31, "band_gap_with_spin_orbit_eV": 5.82}, "ground_state": {"method": "r²SCAN", "program": "dft", "energy_above_hull_meV_per_atom": 0, "band_gap_eV": 4.09, "band_gap_with_spin_orbit_eV": 3.63, "magnetic_order": "antiferromagnetic"}, "notes_on_the_results": {"notes": ["The gap with spin–orbit coupling is HSE06's, less the 0.45 eV that the coupling takes from the gap in r²SCAN on this structure.", "The remaining notes are on the crystal's structure and ground state.", "The ground state's band edges weren't searched for again with spin–orbit coupling, so its gap with that may be too wide."]}, "run_times": {"this_property": ["HSE06 single point with band energies (40 atoms, 18 k-points, bands at 6 k-points, spin-polarised): 7.0 min on 16 vCPUs (AMD EPYC)."]}}